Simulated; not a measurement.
{"formula": "Y3SBr7", "space_group": "P3m1", "property": "relaxed structure and formation energy", "method": {"name": "r²SCAN+rVV10", "program": "dft", "known_error": "On layered crystals in our tests, it missed measured formation enthalpies by 0.08 eV per atom and volumes by 1.9% on average. Its competing phases and elements may have used any of our builds. Put on one zero, their energies agreed within 0.13 meV per atom in nine of ten, but about one magnetic run in fifty ended in another state."}, "notes": ["A learned potential took the relaxation's first steps, and DFT finished it. No distortion of lower symmetry was looked for, except any that an order of spins or orbitals brings, so the crystal may be unstable against one.", "The hull is built from a list of measured and predicted phases of these elements, in the same method. Most of those were relaxed by a learned potential and then loosely by DFT, which in a few left the potential's cell as it was.", "In our tests the cohesive energies of 22 transition metals missed by 0.4 eV per atom on average, and a compound carries its elements' errors in proportion.", "A label such as Br1 counts that element's sites, in the structure's order.", "Our list of phases has no other structure of this formula, so none was compared.", "The gap of a halide in r²SCAN+rVV10 is typically 25 to 35% too narrow, by our tests."], "structure": {"cell": {"a": 8.108, "c": 6.252}, "sites": [["Y", "3d", 0.1597, 0.8403, 0], ["S", "1a", 0, 0, 0.2177], ["Br", "1b", "1/3", "2/3", 0.7376], ["Br", "3d", 0.4968, 0.5032, 0.2393], ["Br", "3d", 0.8355, 0.1645, 0.7381]], "relaxed_in": "r²SCAN+rVV10", "before_relaxation": {"source": "a calculated one, made by putting other elements into a structure from the Materials Project or the Crystallography Open Database and relaxing it with the learned potential PET-OMat", "space_group": "P3m1", "cell": {"a": 8.243, "c": 6.98}, "sites": [["Y", "3d", 0.1591, 0.8409, 0], ["S", "1a", 0, 0, 0.1924], ["Br", "1b", "1/3", "2/3", 0.7634], ["Br", "3d", 0.4937, 0.5063, 0.2136], ["Br", "3d", 0.8379, 0.1621, 0.7651]]}}, "values": {"formation_energy_eV_per_atom": -2.15, "energy_above_hull_meV_per_atom": 28, "cohesive_energy_eV_per_atom": 4.56, "band_gap_eV": 3.6, "gap_is_direct": true, "least_direct_gap_eV": 3.6, "density_g_per_cm3": 4.0, "volume_Å3_per_atom": 32.36, "magnetic_order": "none", "dimensions_of_bonding": 2, "is_polar": true, "nearest_neighbours_Å": {"Y–S": 2.62, "Y–Br": 2.8}, "neighbours": {"Y": "1 S at 2.62 Å and 5 Br (4 at 2.80 and 1 at 2.94 Å) [YSBr₅ octahedron, angles 85 to 97°]", "S": "3 Y at 2.62 Å", "Br1": "3 Y at 2.94 Å", "Br2": "2 Y at 2.80 Å (98° apart)", "Br3": "2 Y at 2.80 Å (88° apart)"}, "shortest_distances_of_other_pairs_Å": {"Y–Y": 3.88}, "lowest_mixture_of_other_formulas": [{"formula": "YBr3", "space_group": "C2/m", "share_of_atoms": 0.727, "formation_energy_eV_per_atom": -2.13, "structure_is_from": "the Materials Project"}, {"formula": "YSBr", "space_group": "Pmmn", "share_of_atoms": 0.273, "formation_energy_eV_per_atom": -2.304, "structure_is_by_analogy": true}], "energy_above_that_mixture_meV_per_atom": 28}, "notes_on_the_results": {"notes": ["Through its 1 S and 5 Br, Y shares edges with 4 Y.", "The strongest bonds, judged by their lengths, form layers, and the shortest contact between those is Br–Br at 3.87 Å.", "The formation energy is relative to hcp Y (ferromagnetic in r²SCAN+rVV10, unlike the real metal; the moments lower that metal by about 40 meV per Y atom), orthorhombic S₈ and solid Br₂.", "No moments survive from a start with parallel spins.", "The band gap is direct, at Γ."]}, "run_times": {"relaxation_and_ground_state": ["r²SCAN+rVV10 single point (11 atoms, 36 k-points, spin-polarised): 26 s on 4 vCPUs (Intel Xeon).", "r²SCAN+rVV10 relaxation (11 atoms, 36 k-points, 7 steps): 37 s on 4 vCPUs (Intel Xeon).", "r²SCAN+rVV10 relaxation (11 atoms, 150 k-points, 2 steps): 12 s on 16 vCPUs (Intel Xeon).", "r²SCAN+rVV10 single point with band energies (11 atoms, 36 k-points, bands at 57 k-points): 14 s on 16 vCPUs (Intel Xeon).", "r²SCAN+rVV10 single point with band energies (11 atoms, 36 k-points, bands at 5 k-points): 16 s on 4 vCPUs (Intel Xeon).", "Together these used 12 vCPU-minutes."]}}